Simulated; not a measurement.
{"formula": "GdCuOSe", "space_group": "P4/nmm", "property": "magnetocrystalline anisotropy and orbital moments", "method": {"name": "r²SCAN with spin–orbit coupling, in the projected form, by second variation, and then self-consistently", "program": "dft", "known_error": "On insulators of Gd and Eu in our tests, the results that passed our checks missed the measured anisotropy by up to 0.4 meV for each such atom. r²SCAN has no unique form for spins that can tilt. On 60 random magnets with small cells, in the DFT code but with older PAW data and coarser k-meshes, the spin–orbit part in its multicollinear form, which we trust less, differed from the projected form's by a median of 21%, and had the other sign for 6."}, "notes": ["In the calculated order, spins are opposed in all of the Gd–Gd pairs at 3.60 Å and in none at 3.91 Å. The real crystal's pattern can be another.", "A half-filled f shell has next to no orbital moment, so its own anisotropy is small. In our tests on gadolinium and on compounds of it and of europium, the results that passed our checks missed the measured anisotropy by up to 0.4 meV for each such atom in insulators, in r²SCAN, and by up to 1.8 in metals, in PBEsol.", "The anisotropy is for 0 K, and includes the dipolar energy. We haven't tested the orbital moments against measurements.", "The remaining notes are on the crystal's structure and ground state.", "The gap in r²SCAN is typically 20 to 30% too narrow, by our tests.", "r²SCAN can choose the wrong magnetic order, or give one to a crystal that really has none."], "caution": "Some of these results are doubtful; see the notes after them.", "values": {"anisotropy_constant_MJ_per_m3": -0.33, "anisotropy_energy_meV_per_magnetic_atom": -0.14, "easy_plane_at_right_angles_to": "c", "direction_is_clear_of_the_known_error": false, "orbital_moments_μB": {"spins along c": {"Gd": 0.019}, "spins along a": {"Gd": 0.017}}}, "structure": {"origin_choice": 2, "cell": {"a": 3.909, "c": 8.742}, "sites": [["Gd", "2c", 0.25, 0.25, 0.3677], ["Cu", "2a", 0.75, 0.25, 0], ["O", "2b", 0.75, 0.25, 0.5], ["Se", "2c", 0.25, 0.25, 0.8215]], "relaxed_in": "r²SCAN", "starting_structure": "a calculated one from the Materials Project"}, "ground_state": {"method": "r²SCAN", "program": "dft", "energy_above_hull_meV_per_atom": 0, "magnetic_order": "antiferromagnetic"}, "notes_on_the_results": {"notes": ["Spin–orbit coupling is added to the collinear state by second variation, and then self-consistently. In r²SCAN the spin moments within atomic spheres are Gd ±6.84 μB. Without spin–orbit coupling, and on a rough k-mesh, the gap is about 1.8 eV. With the coupling, the narrowest in the self-consistent runs is 1.70 eV.", "The spins come out lying in the plane at right angles to c. Along c they cost 0.138 meV per magnetic atom more, so K = −0.331 MJ/m³, to within about 0.001 from the k-points and their smearing. K is less than semilocal functionals can miss by for half-filled f shells, so which direction is easier isn't settled.", "In meV per magnetic atom, the energy along a less that along c is made of +0.081 from spin–orbit coupling in second variation, −0.004 from making it self-consistent and −0.216 from the dipolar fields between the atoms (without a sample's shape). Half the change in each element's spin–orbit energy is Gd +0.047, Cu +0.000, O +0.007, Se −0.001. That splits what two elements cause together equally between them, and would add up to the first part if second order were exact. Here the shares add up to +0.053, which is far from it, so they are at best a rough guide to which element causes the anisotropy.", "Orbital moments are means over a site's atoms, projected on orthogonalised (Löwdin) atomic orbitals, in second variation, and positive where parallel to the atom's spin.", "The dipolar part is summed over the spin density of the run without spin–orbit coupling. It leaves out each atom's field on itself, taking an atom to be all the points that lie nearest to it. With touching spheres as the atoms, it would be −0.214 meV per magnetic atom, in place of −0.216.", "In its projected form, r²SCAN sees the spin density only along the direction that is being tested, so a tilt of the spins away from that direction has no exchange field.", "The finest k-mesh has 512 points, with a smearing of 0.05 eV. The directions are compared by their free energies at that smearing. The PAW data and the cutoff, of 594 eV, are the defaults of the DFT code."]}, "run_times": {"this_property": ["r²SCAN single point (8 atoms, 64 k-points, spin-polarised): 11 s on 8 vCPUs (AMD EPYC).", "NumPy and SciPy, dipolar sum over the spin density: 2 s on 8 vCPUs (AMD EPYC).", "r²SCAN single point with force-theorem magnetic anisotropy, continued from the converged state, 2 runs (8 atoms, 64 k-points, spin-polarised): 22 s and 52 s (512-point k-mesh for the non-self-consistent bands) on 8 vCPUs (AMD EPYC).", "r²SCAN+SOC single point, 2 runs (8 atoms, 512 k-points, non-collinear): 2.1 to 2.9 min each on 8 vCPUs (AMD EPYC).", "Together these used 51 vCPU-minutes."]}}